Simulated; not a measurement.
{"series": "Core levels after adsorption of N2H4 on metals with adsorbed O", "what_changes": "the metal, with its usual cover of O", "about": "These values are gathered from the members' own records, and the series may have further members that aren't given here. A pair of members is compared in the methods that have both. The methods disagree on it if two put it in opposite orders, each by more than any stated margin, and it's otherwise too close to tell if one is within that margin. Signs are counted likewise. A percentage is null where the mean size is within the margin. Agreement between methods doesn't show that they're right.", "quantities": [{"quantity": "N 1s binding energy from the Fermi level, in eV", "methods_and_checks": ["Plane-wave PAW DFT in VASP 6.6.1, as the difference of total energies with and without a core hole, corrected on a surface for the hole's periodic images. Each functional takes the same structure, which r²SCAN+rVV10 in our DFT code relaxed, mostly from a learned potential's proposal. Each element's binding energies are tied to one measured line, so the functionals' agreement on their size shows little, and it's their changes between members that test them. The runs have a frozen core, and on our test molecules r²SCAN's 2p shifts of Al, Si, P and S were on average 6 to 7% larger than all-electron PySCF's, by up to 0.6 eV, and some metals' were off by as large a share or more. A small shift whose initial- and final-state parts nearly cancel can be off by a larger one. A member with unlike atoms of an element gives the sort that its note names. Unless the quantity names an element, that atom can be of another element from one member to the next, as the one that binds comes first. Outside metals each face has its own zero, its vacuum level, so a change of binding energy between faces includes that of their potentials, and spectra wouldn't show it as it stands. Members can differ in their site and coverage, and their own records have the known errors."], "members": [{"member": "Mo(110), with half a layer of O in threefold hollows (2×1)", "note": "1s of N in N2H4, bonded to 2 H and N, and to Mo of the surface", "r²SCAN": 401.23, "RPBE": 401.15, "PBEsol": 401.18}, {"member": "Ru(0001), with a quarter layer of O in hcp hollows (2×2)", "note": "1s of N in N2H4, bonded to 2 H and N, and to Ru of the surface", "r²SCAN": 400.41, "RPBE": 400.45, "PBEsol": 400.43}, {"member": "Ir(111), with a quarter layer of O in fcc hollows (2×2)", "note": "1s of N in N2H4, bonded to 2 H and N, and to Ir of the surface", "r²SCAN": 400.58, "RPBE": 400.64, "PBEsol": 400.64}], "agreement": {"margin": 0.1, "all methods": {"on_each_member's_sign": {"agree": 3, "disagree": 0}, "on_each_pair's_order": {"agree": 3, "disagree": 0}}, "RPBE against r²SCAN": {"on_each_member's_sign": {"agree": 3, "disagree": 0}, "on_each_pair's_order": {"agree": 3, "disagree": 0}, "mean_difference": 0.00667, "mean_absolute_difference_as_percent_of_the_mean_size": 0.0, "mean_absolute_difference_in_changes_between_members_as_percent_of_their_mean_size": 17.1}, "PBEsol against r²SCAN": {"on_each_member's_sign": {"agree": 3, "disagree": 0}, "on_each_pair's_order": {"agree": 3, "disagree": 0}, "mean_difference": 0.01, "mean_absolute_difference_as_percent_of_the_mean_size": 0.0, "mean_absolute_difference_in_changes_between_members_as_percent_of_their_mean_size": 13.4}}}, {"quantity": "shift from free N2H4's N bonded to 2 H and N, in eV", "methods_and_checks": ["Plane-wave PAW DFT in VASP 6.6.1, as the difference of total energies with and without a core hole, corrected on a surface for the hole's periodic images. Each functional takes the same structure, which r²SCAN+rVV10 in our DFT code relaxed, mostly from a learned potential's proposal. Each element's binding energies are tied to one measured line, so the functionals' agreement on their size shows little, and it's their changes between members that test them. The runs have a frozen core, and on our test molecules r²SCAN's 2p shifts of Al, Si, P and S were on average 6 to 7% larger than all-electron PySCF's, by up to 0.6 eV, and some metals' were off by as large a share or more. A small shift whose initial- and final-state parts nearly cancel can be off by a larger one. A member with unlike atoms of an element gives the sort that its note names. Unless the quantity names an element, that atom can be of another element from one member to the next, as the one that binds comes first. Outside metals each face has its own zero, its vacuum level, so a change of binding energy between faces includes that of their potentials, and spectra wouldn't show it as it stands. Members can differ in their site and coverage, and their own records have the known errors."], "members": [{"member": "Mo(110), with half a layer of O in threefold hollows (2×1)", "note": "1s of N in N2H4, bonded to 2 H and N, and to Mo of the surface; counted from free N2H4's N bonded to 2 H and N", "r²SCAN": 0.36, "RPBE": 0.13, "PBEsol": 0.33}, {"member": "Ru(0001), with a quarter layer of O in hcp hollows (2×2)", "note": "1s of N in N2H4, bonded to 2 H and N, and to Ru of the surface; counted from free N2H4's N bonded to 2 H and N", "r²SCAN": -0.34, "RPBE": -0.46, "PBEsol": -0.27}, {"member": "Ir(111), with a quarter layer of O in fcc hollows (2×2)", "note": "1s of N in N2H4, bonded to 2 H and N, and to Ir of the surface; counted from free N2H4's N bonded to 2 H and N", "r²SCAN": 0.33, "RPBE": 0.19, "PBEsol": 0.37}], "agreement": {"margin": 0.1, "all methods": {"on_each_member's_sign": {"agree": 3, "disagree": 0}, "on_each_pair's_order": {"agree": 2, "disagree": 0, "too_close_to_tell": 1}}, "RPBE against r²SCAN": {"on_each_member's_sign": {"agree": 3, "disagree": 0}, "on_each_pair's_order": {"agree": 2, "disagree": 0, "too_close_to_tell": 1}, "mean_difference": -0.163, "mean_absolute_difference_as_percent_of_the_mean_size": 47.6, "mean_absolute_difference_in_changes_between_members_as_percent_of_their_mean_size": 15.7}, "PBEsol against r²SCAN": {"on_each_member's_sign": {"agree": 3, "disagree": 0}, "on_each_pair's_order": {"agree": 2, "disagree": 0, "too_close_to_tell": 1}, "mean_difference": 0.0267, "mean_absolute_difference_as_percent_of_the_mean_size": 13.6, "mean_absolute_difference_in_changes_between_members_as_percent_of_their_mean_size": 14.3}}}, {"quantity": "shift from the substrate's own line, of a surface atom that the species has changed, in eV", "methods_and_checks": ["Plane-wave PAW DFT in VASP 6.6.1, as the difference of total energies with and without a core hole, corrected on a surface for the hole's periodic images. Each functional takes the same structure, which r²SCAN+rVV10 in our DFT code relaxed, mostly from a learned potential's proposal. Each element's binding energies are tied to one measured line, so the functionals' agreement on their size shows little, and it's their changes between members that test them. The runs have a frozen core, and on our test molecules r²SCAN's 2p shifts of Al, Si, P and S were on average 6 to 7% larger than all-electron PySCF's, by up to 0.6 eV, and some metals' were off by as large a share or more. A small shift whose initial- and final-state parts nearly cancel can be off by a larger one. A member with unlike atoms of an element gives the sort that its note names. Unless the quantity names an element, that atom can be of another element from one member to the next, as the one that binds comes first. Outside metals each face has its own zero, its vacuum level, so a change of binding energy between faces includes that of their potentials, and spectra wouldn't show it as it stands. Members can differ in their site and coverage, and their own records have the known errors."], "members": [{"member": "Mo(110), with half a layer of O in threefold hollows (2×1)", "note": "3d5/2 of surface Mo bonded to O and 10 Mo, and to N of the species", "r²SCAN": 0.13, "RPBE": 0.1, "PBEsol": 0.1}, {"member": "Ru(0001), with a quarter layer of O in hcp hollows (2×2)", "note": "3d5/2 of surface Ru bonded to 9 Ru, and to N of the species", "r²SCAN": -0.29, "RPBE": -0.27, "PBEsol": -0.25}, {"member": "Ir(111), with a quarter layer of O in fcc hollows (2×2)", "note": "4f7/2 of surface Ir bonded to 9 Ir, and to N of the species", "r²SCAN": -0.26, "RPBE": -0.26, "PBEsol": -0.26}], "agreement": {"margin": 0.1, "all methods": {"on_each_member's_sign": {"agree": 2, "disagree": 0, "too_close_to_tell": 1}, "on_each_pair's_order": {"agree": 2, "disagree": 0, "too_close_to_tell": 1}}, "RPBE against r²SCAN": {"on_each_member's_sign": {"agree": 2, "disagree": 0, "too_close_to_tell": 1}, "on_each_pair's_order": {"agree": 2, "disagree": 0, "too_close_to_tell": 1}, "mean_difference": -0.00333, "mean_absolute_difference_as_percent_of_the_mean_size": 7.4, "mean_absolute_difference_in_changes_between_members_as_percent_of_their_mean_size": 11.9}, "PBEsol against r²SCAN": {"on_each_member's_sign": {"agree": 2, "disagree": 0, "too_close_to_tell": 1}, "on_each_pair's_order": {"agree": 2, "disagree": 0, "too_close_to_tell": 1}, "mean_difference": 0.00333, "mean_absolute_difference_as_percent_of_the_mean_size": 10.3, "mean_absolute_difference_in_changes_between_members_as_percent_of_their_mean_size": 16.7}}}]}